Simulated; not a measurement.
{"formula": "Mn2H2I7", "space_group": "P1", "property": "band gap", "method": {"name": "HSE06, without phonons or spin–orbit coupling", "program": "dft", "known_error": "We have no test on such magnets, and in our tests on 44 magnetic insulators of 3d metals HSE06 missed the measured gap by 0.7 eV on average."}, "notes": ["The least direct gap is taken within one spin.", "Spin–orbit coupling, which is left out, may narrow or close this gap.", "In our tests on 207 iodides, it took 0.2 eV off the gap in the median, and up to 0.5.", "HSE06's band edges were sought on its k-mesh, at points where the ground state's bands lie at or near their edges, and where its own levels pointed to a narrower gap. So a place that symmetry doesn't fix is usually taken from those bands, and is only rough.", "HSE06 can hold up moments and open a false gap in a compound that is really a metal, as many with one d electron or a mixed valence are.", "HSE06 with spin–orbit coupling isn't set up here for magnets.", "Coordinates of k are in the reciprocal axes of the conventional cell.", "The remaining notes are on the crystal's structure and ground state.", "r²SCAN+U+rVV10 can choose the wrong magnetic order, or give one to a crystal that really has none."], "caution": "The crystal's structure or ground state is in some doubt; see the notes after the results.", "structure": {"cell": {"a": 7.056, "b": 7.069, "c": 7.491, "alpha": 94.55, "beta": 78.55, "gamma": 77.8}, "sites": [["Mn", "1a", 0, 0, 0], ["Mn", "1a", 0.4134, 0.255, 0.1028], ["H", "1a", 0.2723, 0.59, 0.5187], ["H", "1a", 0.862, 0.602, 0.7182], ["I", "1a", 0.071, 0.1893, 0.3234], ["I", "1a", 0.2139, 0.6253, 1.0243], ["I", "1a", 0.3282, 0.0663, 0.7777], ["I", "1a", 0.5056, 0.4641, 0.4449], ["I", "1a", 0.6554, 0.9082, 0.1688], ["I", "1a", 0.7663, 0.3278, 0.8997], ["I", "1a", 0.9235, 0.7785, 0.6058]], "relaxed_in": "r²SCAN+U+rVV10 (U = 1.7 eV on Mn)", "starting_structure": "a calculated one from the Alexandria database"}, "values": {"band_gap_eV": 0.2, "gap_type": "indirect", "valence_top_at": "near k = (−0.44, 0.16, 0.03)", "conduction_bottom_at": "Γ", "least_direct_gap_eV": 0.38, "least_direct_gap_at": "Γ", "band_gap_with_spin_orbit_eV": null, "sizes_of_the_largest_moments_within_atomic_spheres_μB": {"Mn": 4.52}}, "ground_state": {"method": "r²SCAN+U+rVV10", "program": "dft", "energy_above_hull_meV_per_atom": 77, "band_gap_eV": 0.0, "band_gap_with_spin_orbit_eV": 0.0, "magnetic_order": "ferromagnetic", "kind_of_order_is_decided_in_this_method": false}, "notes_on_the_results": {"notes": ["Both edges belong to the majority spin.", "The remaining notes are on the crystal's structure and ground state.", "The crystal's relaxation moved far from the starting structure.", "The magnetic order is undecided, since the lowest states are too close to rank with confidence.", "The crystal comes out as a metal with its U, which suits insulators: a U favours moments, and an order of charges or orbitals that would open a gap can be missed.", "Spin–orbit coupling takes the ground state's density of states at the Fermi level from 0.18 to 0.31 per eV per atom."]}, "run_times": {"this_property": ["HSE06 single point with band energies, 3 runs (11 atoms, 48 k-points, spin-polarised): from 1.8 min (bands at 7 k-points) to 2.4 min (bands at 9 k-points) on 32 vCPUs (Intel Xeon), summing to 6.5 min.", "PBEsol+U single point, 2 runs (11 atoms, 8 k-points, spin-polarised): 14 to 18 s each on 4 vCPUs (Intel Xeon).", "PBEsol+U search for the lowest filling of the orbitals (11 atoms, 8 k-points, spin-polarised, light settings): 31 s on 4 vCPUs (Intel Xeon).", "Together these used 3.5 vCPU-hours."]}}